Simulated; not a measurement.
{"formula": "Sr6(BP4O16)(PO4)", "space_group": "I-4c2", "property": "Bader charges", "method": {"name": "r²SCAN, with Bader's analysis of the density", "program": "our DFT code", "known_error": "In our tests on over 100 crystals, our DFT code's and VASP's mean charges of an element differed by 0.01 e in the median, and by about 0.3 e at most, in perchlorates, where our DFT code's match a calculation with all the electrons."}, "notes": ["A Bader charge is not an oxidation state: in a salt it's usually smaller, and in an alloy it also counts how the atoms share the space.", "Our own script averages the atoms' charges, and gives any maximum of the density on a bond between two like atoms of a non-metal or metalloid to those atoms.", "The remaining notes are on the crystal's structure and ground state.", "The gap in r²SCAN is typically 20 to 30% too narrow, by our tests."], "structure": {"cell": {"a": 9.775, "c": 19.066}, "sites": [["Sr", "8e", 0.2209, 0.2209, 0.25], ["Sr", "16i", 0.0067, 0.3002, 0.0852], ["B", "4b", 0, 0, 0], ["P", "4c", 0, 0.5, 0.25], ["P", "16i", 0.0231, 0.2051, 0.9014], ["O", "16i", 0.0113, 0.3352, 0.4436], ["O", "16i", 0.0295, 0.3705, 0.7059], ["O", "16i", 0.0783, 0.0987, 0.9594], ["O", "16i", 0.0975, 0.1427, 0.3637], ["O", "16i", 0.1495, 0.2285, 0.8571]], "relaxed_in": "r²SCAN", "starting_structure": "a measured one from the Crystallography Open Database"}, "values": {"mean_charges_e": {"Sr": 1.7, "B": 2.45, "P": 3.86, "O": -1.6}, "mean_basin_volumes_Å3": {"Sr": 17.4, "B": 1.1, "P": 2.8, "O": 16.2}}, "ground_state": {"method": "r²SCAN", "program": "our DFT code", "energy_above_hull_meV_per_atom": 7, "magnetic_order": "none"}, "notes_on_the_results": {"notes": ["The basins leave out 3% of the cell, where the density is under 0.001 electrons per bohr³."]}, "run_times": {"this_property": ["Our DFT code, r²SCAN single point with Bader charges (64 atoms, 75 k-points): 62 s on 16 vCPUs (AMD EPYC)."]}}